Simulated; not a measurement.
{"formula": "LiBaMnS3", "space_group": "P2_1/m", "property": "magnetic ground state among collinear orders", "method": {"name": "r²SCAN", "program": "dft", "known_error": "On insulators without a U in our tests, it told rightly whether a magnet has a net moment or is an antiferromagnet in 124 of 135, missed measured ordered moments by 0.4 μB on average, and gave an order to 9 of 22 that really have none. Its competing phases and elements may have used any of our builds. Put on one zero, their energies agreed within 0.13 meV per atom in nine of ten, but about one magnetic run in fifty ended in another state."}, "notes": ["The moments are spins alone, and a site's is that within a sphere whose radius is about 0.4 of its atom's shortest bond.", "A label such as S1 counts that element's sites, in the structure's order."], "caution": "Some of these results are doubtful; see the notes after them.", "structure": {"cell": {"a": 6.532, "b": 6.497, "c": 6.899, "beta": 117.03}, "sites": [["Li", "2e", 0.0373, 0.25, 0.1401], ["Ba", "2e", 0.7169, 0.25, 0.5004], ["Mn", "2e", 0.4379, 0.25, 0.9073], ["S", "2e", 0.2111, 0.25, 0.5214], ["S", "4f", 0.2908, 0.0002, 0.0556]], "relaxed_in": "r²SCAN", "starting_structure": "a calculated one from the Alexandria database"}, "values": {"magnetic_order": "antiferromagnetic", "kind_of_order_is_decided_in_this_method": true, "net_moment_μB_per_formula_unit": 0.0, "site_moments_μB": {"Mn": [3.47, -3.47], "S1": [0.07, -0.07]}, "list_of_orders": [{"order": "the ground state's order (spins opposed in all of the Mn–Mn pairs at 3.45 Å, none at 6.50 Å, all at 6.53 Å and none at 6.76 Å)", "energy_meV_per_magnetic_atom": -51}, {"order": "spins opposed in all of the Mn–Mn pairs at 3.45 Å, none at 6.50 Å, all at 6.53 Å and all at 6.76 Å", "energy_meV_per_magnetic_atom": -48}, {"order": "spins opposed in all of the Mn–Mn pairs at 3.45 Å, none at 6.50 Å, none at 6.53 Å and all at 6.76 Å", "energy_meV_per_magnetic_atom": -45}, {"order": "spins opposed in all of the Mn–Mn pairs at 3.45 Å, none at 6.50 Å, none at 6.53 Å and none at 6.76 Å", "energy_meV_per_magnetic_atom": -41}, {"order": "parallel spins", "energy_meV_per_magnetic_atom": 0}]}, "ground_state": {"method": "r²SCAN", "program": "dft", "energy_above_hull_meV_per_atom": 29}, "notes_on_the_results": {"notes": ["By their coarse meshes of k-points, the list's energies can be several meV off.", "The crystal's relaxation began in space group Cmcm with 12 atoms in the primitive cell, and didn't keep that symmetry.", "Spins are opposed in all of the Mn–Mn pairs at 3.45 Å. The spins form alternating (120) layers, 2.8 Å apart.", "This is the lowest state found from 24 collinear starts. The list's distances and energies, per Mn, are from rougher runs with fewer k-points, on one structure close to the final one. With the two compared states relaxed and with the full k-points, this state lies 49 meV per Mn below parallel spins. The list leaves out further states, from −32 up. In the list, the state at 0 is a metal.", "Parallel spins gain 47 meV per Mn by a distortion that changes the crystal's symmetry, to which an opposed order led, and the comparison allows for that.", "Without a U, the gap in r²SCAN of a compound with moments on an open d shell can be several times too narrow."]}}